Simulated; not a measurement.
{"formula": "Ti5Si3", "space_group": "P6_3/mcm", "property": "orbital make-up of the electronic states", "method": {"name": "r²SCAN, with Löwdin's projections of the states", "program": "our DFT code", "known_error": "In our tests on 61 crystals, our DFT code and VASP agreed within 0.05 eV on a centre and 1 point on a share nine times in ten, but another choice of orbitals often changes a share by 10 to 60% of itself, and typically moves a centre by 0.1 eV, or by 0.3 for an early metal's d and 0.7 for a metal's p."}, "notes": ["Our DFT code projects the states on free atoms' orbitals, made orthogonal by Löwdin's method, and our own script averages over energy, so counts and shares are approximate.", "A shell's centre is the mean energy of the middle 80% of its filled states, over all its element's atoms, and its marks are the means around their 10% and 90% points. Its count includes its share of the bonds, so a formally empty shell has one too.", "Energies are from the Fermi level, and states are counted down to −17 eV. A shell may have gaps between its marks, so its centre is a mean and needn't be a level. Weight in a distant band can pull a mark far out, and the centre too.", "Densities of states are of both spins, and are converged to about 5%, except beside narrow peaks and in dips. Those at the Fermi level are averaged over about 0.1 eV, so beside a steep edge they take in its tail.", "The rest of the states lies in shells that aren't named, such as most elements' outer s, or in no orbital, as between the atoms. Most metals' empty p shells aren't projected on, so their neighbours' counts and shares take in part of that weight."], "values": {"filled_shells": {"Ti 3d": {"electrons_per_atom": 3.0, "centre_eV": -1.67, "lower_mark_eV": -4.8, "upper_mark_eV": -0.4}, "Si 3p": {"electrons_per_atom": 3.2, "centre_eV": -3.06, "lower_mark_eV": -5.4, "upper_mark_eV": -1.5}}, "states_at_the_fermi_level_per_eV_per_atom": 0.49, "mean_states_per_eV_per_atom_in_ranges_from_the_fermi_level": {"−1.5 to 0 eV": 0.77, "−0.3 to 0 eV": 0.54, "0 to 0.3 eV": 0.6, "0 to 1.5 eV": 0.79}, "shares_at_the_fermi_level_percent": {"Ti 3d": 90, "Si 3p": 4, "the rest": 6}, "states_at_the_fermi_level_per_eV_per_atom_of_its_element": {"Ti 3d": 0.7, "Si 3p": 0.052}}, "structure": {"cell": {"a": 7.446, "c": 5.109}, "sites": [["Ti", "4d", "1/3", "2/3", 0], ["Ti", "6g", 0.2505, 0, 0.25], ["Si", "6g", 0.608, 0, 0.25]], "relaxed_in": "r²SCAN", "starting_structure": "a measured one from the Crystallography Open Database"}, "ground_state": {"method": "r²SCAN", "program": "our DFT code", "energy_above_hull_meV_per_atom": 0, "magnetic_order": "none"}, "notes_on_the_results": {"notes": ["Within 1.5 eV of the Fermi level the density of states, per eV and atom and averaged over about 0.1 eV, is highest (1.31) at +0.60 eV. It stays above half of that from +0.23 to +0.78 eV. Within 1.5 eV of the Fermi level it is lowest (0.49) at the Fermi level."]}, "run_times": {"this_property": ["Our DFT code, r²SCAN single point with density of states (16 atoms, 252 k-points, 1,300-point k-mesh for the density of states): 23 s on 16 vCPUs (AMD EPYC)."]}}